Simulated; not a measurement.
{"material": "amorphous Si₉₁Al₉ oxide", "family": "silicate glasses and oxynitrides", "design": {"base": "Si", "second": "Al", "second_percent": 9, "third": null, "third_percent": 0, "fourth": null, "fourth_percent": 0, "nitrogen": 0}, "nominal_atomic_percent": {"Al": 3.05, "O": 66.16, "Si": 30.8}, "method": "One cell of this glass, which learned potentials quenched from the melt and DFT then relaxed. One cell's values scatter about the glass's. Springs kept the hot anions from pairing. So fast a quench leaves more disorder than a real glass has, and the composition may really crystallise or unmix. VASP then calculated the cells in r²SCAN+rVV10 at one k-point, without spin. A cell counts as relaxed if no force is over 0.15 eV/Å. A learned potential proposes how the ions follow a strain or a field, and directions in which it slides are pinned. That can leave one cell's modulus a fifth too high. The moduli are Voigt's averages, an upper bound. Neighbours are counted within 1.32 times the cation's usual distance to its three nearest anions, and their means are over the cations. The mean bond length averages each kind of bond's median. The formation energy is from the elements' crystals and molecules, whose runs had their own cutoff and k-meshes, with no correction. The electrons' responses are plain r²SCAN's. The spectrum is of independent electrons on a finer mesh, with the empty bands raised by HSE06's shift. Tauc's line is fitted where α is 30,000 to 200,000 per cm, and no gap is given where it ends well below the cells' lowest transitions. The index is at 633 nm, from ε∞ in a finite field, with that spectrum's dispersion.", "check_against_measurements": {"summary": "Against measurements on dense films and bulk glasses of oxides and oxynitrides, this method's mean error, and its root-mean-square error in a change, were: density 1% low and 5% (45 cases); Young's modulus 18% low and 21% (29 cases); index 1% high and 3% (34 cases); dielectric constant κ 3% low and 37% (76 cases); Tauc gap 13% low and 23% (31 cases, and 1 with no value). Over amorphous materials of all sorts, they were 1% high and 2% for 50 bond lengths, and 1% high and 13% for 53 coordination numbers. No formation energy or thermal conductivity was compared.", "properties": {"density": {"bar": "met", "least_change_taken_as_resolved": "12%"}, "Young's modulus": {"bar": "missed, with an error in a change of 21% (23% among films), against a bar of 11% and 64% for predicting no change", "least_change_taken_as_resolved": "26%"}, "refractive index": {"bar": "missed, with an error in a change of 4.1% among films, against a bar of 3.5% and 19% for predicting no change", "least_change_taken_as_resolved": "7%"}, "dielectric constant κ": {"bar": "missed, with an error in a change of 37% (45% among films), against a bar of 15% and 90% for predicting no change", "least_change_taken_as_resolved": "57%"}, "Tauc gap": {"bar": "missed, with an error in a change of 23%, against a bar of 9% and 39% for predicting no change", "least_change_taken_as_resolved": "26%"}, "mean bond length": {"bar": "missed, with an error in a change of 2.7% among films, against a bar of 2% and 22% for predicting no change", "least_change_taken_as_resolved": "4%"}, "mean coordination number": {"bar": "missed, with an error in a change of 13% (15% among films), against a bar of 10% and 69% for predicting no change", "least_change_taken_as_resolved": "17%"}}}, "atoms_in_the_cell": {"Al": 2, "O": 65, "Si": 31}, "density_g_per_cm3": 2.342, "youngs_modulus_gpa": 76.154, "mean_coordination": 4.0, "mean_bond_length_angstrom": 1.631, "formation_energy_ev_per_atom": -2.962, "static_dielectric_constant": 4.014, "refractive_index": 1.49, "tauc_gap_ev": 7.426, "bulk_modulus_gpa": 41.133, "shear_modulus_gpa": 31.959, "electronic_dielectric_constant": 2.197, "hse06_gap_between_levels_at_gamma_ev": 6.115, "failures": [], "structure_from_the_learned_potential": {"cubic_cell_side_angstrom": 11.21, "positions_angstrom": {"Al": [[6.032, 1.081, 9.879], [10.994, 6.804, 11.031]], "O": [[3.595, 7.471, 9.278], [5.84, 9.5, 1.114], [8.438, 6.627, 2.983], [4.95, 1.174, 0.067], [9.727, 6.243, 0.769], [6.784, 7.447, 7.584], [1.394, 4.192, 3.454], [6.954, 10.837, 10.276], [1.181, 7.331, 5.731], [0.79, 9.647, 0.992], [5.439, 3.404, 1.295], [5.614, 6.631, 5.225], [9.194, 0.297, 6.064], [8.406, 2.83, 5.59], [5.251, 5.369, 2.913], [0.434, 0.103, 5.381], [4.557, 1.589, 2.867], [3.212, 6.758, 4.001], [1.228, 7.159, 0.694], [3.423, 9.695, 7.746], [6.0, 4.08, 5.96], [2.94, 2.478, 1.024], [0.453, 3.233, 1.139], [4.402, 5.124, 7.817], [10.186, 6.786, 4.818], [8.105, 5.349, 5.266], [5.436, 9.086, 6.075], [4.293, 2.572, 6.997], [9.973, 4.395, 2.698], [1.183, 1.751, 10.265], [4.577, 9.736, 10.126], [8.827, 4.189, 8.552], [2.889, 9.147, 5.143], [1.946, 5.764, 8.265], [0.552, 3.458, 8.411], [5.33, 7.926, 3.013], [10.916, 8.33, 9.952], [3.278, 8.694, 1.49], [8.625, 6.63, 9.303], [5.306, 0.682, 8.274], [7.586, 4.825, 1.429], [10.976, 5.541, 9.693], [4.218, 0.512, 5.483], [8.305, 1.676, 7.936], [1.654, 2.436, 5.411], [10.74, 9.783, 7.431], [2.006, 9.608, 9.861], [3.603, 7.329, 6.761], [10.322, 6.21, 7.327], [2.29, 0.586, 3.646], [3.304, 4.461, 5.481], [9.868, 2.269, 9.867], [0.638, 4.809, 5.811], [6.564, 1.109, 6.03], [8.603, 9.104, 8.674], [1.97, 4.25, 10.49], [7.097, 2.523, 9.974], [10.689, 10.637, 9.938], [11.18, 1.071, 7.809], [7.829, 7.978, 5.229], [11.199, 2.01, 3.452], [1.279, 8.272, 3.194], [6.678, 8.182, 10.173], [6.959, 3.553, 3.57], [4.436, 10.31, 3.228]], "Si": [[1.693, 8.391, 1.631], [2.119, 7.854, 4.518], [8.973, 5.49, 1.944], [4.824, 6.629, 3.796], [0.115, 3.471, 2.7], [4.703, 9.144, 2.178], [10.68, 0.036, 6.664], [1.17, 4.713, 9.182], [10.119, 9.482, 8.891], [1.681, 2.873, 0.153], [8.092, 1.451, 6.376], [3.853, 8.909, 6.416], [6.427, 7.795, 6.026], [5.092, 1.159, 6.76], [7.345, 3.939, 5.083], [11.195, 6.267, 5.942], [9.612, 5.567, 8.626], [8.449, 2.691, 9.171], [1.807, 4.0, 5.032], [6.304, 4.297, 2.285], [1.071, 1.264, 4.445], [0.064, 2.031, 9.098], [6.075, 9.609, 10.735], [4.508, 2.084, 1.291], [3.437, 6.404, 8.058], [3.426, 9.11, 9.264], [4.505, 4.084, 6.546], [7.606, 7.833, 8.924], [8.609, 6.709, 4.567], [0.621, 9.684, 10.618], [3.908, 0.474, 3.864]]}}, "structure_relaxed_by_dft": {"cubic_cell_side_angstrom": 11.168, "positions_angstrom": {"Al": [[6.012, 1.074, 9.86], [10.968, 6.776, 10.981]], "O": [[3.578, 7.465, 9.253], [5.849, 9.47, 1.13], [8.376, 6.602, 2.966], [4.939, 1.14, 0.095], [9.698, 6.231, 0.761], [6.736, 7.4, 7.568], [1.386, 4.182, 3.431], [6.956, 10.801, 10.241], [1.178, 7.331, 5.737], [0.789, 9.635, 0.997], [5.401, 3.394, 1.28], [5.594, 6.59, 5.22], [9.138, 0.244, 6.042], [8.39, 2.791, 5.564], [5.225, 5.338, 2.908], [0.426, 0.084, 5.343], [4.536, 1.607, 2.884], [3.19, 6.733, 3.996], [1.242, 7.144, 0.679], [3.418, 9.689, 7.717], [5.991, 4.043, 5.937], [2.914, 2.444, 1.026], [0.439, 3.238, 1.114], [4.403, 5.12, 7.797], [10.168, 6.758, 4.771], [8.097, 5.321, 5.254], [5.431, 9.069, 6.041], [4.27, 2.567, 7.004], [9.918, 4.383, 2.689], [1.184, 1.729, 10.212], [4.564, 9.721, 10.109], [8.787, 4.168, 8.494], [2.881, 9.138, 5.116], [1.939, 5.755, 8.221], [0.557, 3.439, 8.353], [5.321, 7.897, 3.025], [10.881, 8.293, 9.91], [3.277, 8.684, 1.501], [8.593, 6.603, 9.283], [5.284, 0.67, 8.268], [7.546, 4.812, 1.389], [10.937, 5.513, 9.65], [4.174, 0.51, 5.484], [8.271, 1.649, 7.91], [1.652, 2.418, 5.377], [10.719, 9.713, 7.398], [1.991, 9.603, 9.82], [3.601, 7.322, 6.733], [10.272, 6.207, 7.295], [2.276, 0.567, 3.61], [3.304, 4.443, 5.459], [9.835, 2.271, 9.827], [0.644, 4.795, 5.797], [6.521, 1.1, 6.012], [8.556, 9.066, 8.625], [1.978, 4.229, 10.436], [7.06, 2.521, 9.941], [10.618, 10.6, 9.9], [11.124, 1.051, 7.765], [7.814, 7.948, 5.226], [11.145, 2.001, 3.426], [1.261, 8.245, 3.185], [6.645, 8.144, 10.152], [6.955, 3.542, 3.541], [4.454, 10.284, 3.237]], "Si": [[1.693, 8.374, 1.628], [2.105, 7.839, 4.509], [8.929, 5.474, 1.923], [4.802, 6.596, 3.793], [0.101, 3.464, 2.679], [4.706, 9.116, 2.187], [10.636, 0.001, 6.626], [1.172, 4.693, 9.131], [10.075, 9.43, 8.852], [1.671, 2.857, 0.142], [8.057, 1.416, 6.349], [3.847, 8.902, 6.387], [6.405, 7.763, 6.009], [5.055, 1.15, 6.758], [7.337, 3.912, 5.06], [11.158, 6.254, 5.92], [9.571, 5.545, 8.589], [8.41, 2.68, 9.133], [1.806, 3.985, 5.008], [6.279, 4.281, 2.262], [1.057, 1.249, 4.413], [0.065, 2.016, 9.046], [6.065, 9.58, 10.71], [4.483, 2.068, 1.3], [3.432, 6.398, 8.029], [3.414, 9.105, 9.236], [4.5, 4.073, 6.532], [7.565, 7.795, 8.899], [8.586, 6.685, 4.546], [0.609, 9.667, 10.583], [3.888, 0.474, 3.863]]}}, "run_times": ["melt and quench on the learned potential PET-MAD-S 1.6 (with VASP's single points, to correct its pressure), 6 runs (98 to 103 atoms): 4,566 to 10,377 s each on 4 vCPUs (AMD EPYC).", "r²SCAN+rVV10 relaxation in VASP, 6 runs (98 to 103 atoms): 283 to 410 s each on 16 vCPUs (AMD EPYC).", "r²SCAN response to a field in VASP, 4 runs (98 to 103 atoms): 972 to 3,811 s each on 16 vCPUs (AMD EPYC).", "r²SCAN response to a field in VASP (again, by damped steps, as the Born charges had missed their sum rule), 4 runs (98 to 103 atoms): 1,854 to 3,002 s each on 16 vCPUs (AMD EPYC).", "r²SCAN+rVV10 force constants in VASP, 4 runs (98 to 103 atoms): 431 to 641 s each on 16 vCPUs (AMD EPYC, Intel Xeon).", "r²SCAN+rVV10 elastic constants in VASP, 6 runs (98 to 103 atoms): 645 to 1,342 s each on 16 vCPUs (AMD EPYC).", "HSE06 levels in VASP, 4 runs (98 to 103 atoms): 143 to 332 s each on 16 vCPUs (AMD EPYC).", "r²SCAN optical spectrum in VASP, 4 runs (98 to 103 atoms): 437 to 675 s each on 16 vCPUs (AMD EPYC)."]}